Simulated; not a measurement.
{"formula": "Sr3SiP4", "space_group": "Pnma", "property": "phonon spectrum", "method": {"name": "harmonic phonons by finite displacements in r²SCAN", "program": "The DFT code for the forces and phonopy 4.13 for the interpolation, with our own scripts for the force constants and sums", "known_error": "In our tests of r²SCAN on insulators without moments, the highest optical frequency at Γ, without any longitudinal shift, was typically 1.3% from the measured one (91 crystals) and the entropy at 298 K 1.2% (62), with nine in ten within about 6 and 4%, but one soft polar mode was 30% too low."}, "notes": ["The force constants are from frozen waves at 8 distinct wavevectors, on a superlattice that is at least 16 Å across.", "The LO–TO splitting is from Born charges and ε∞ found by perturbation theory with r²SCAN.", "The optical frequencies at Γ are without the shift of the longitudinal modes.", "The sums over the modes are given whether or not the crystal survives to each temperature, and leave out anharmonicity and thermal expansion.", "An instability between the calculated wavevectors could be missed, as could a weak one to a uniform strain.", "The Debye temperature is that of a Debye spectrum with the same mean frequency, and can lie far from the usual one, which rests on the sound waves.", "The dispersion's lines are in the reciprocal axes of the conventional cell, and run from Γ up to the wave that doubles the primitive cell. A point with * is interpolated, which is least sure for the lowest branches, and can make a real mode imaginary. At ζ = 0 the longitudinal modes have their shift for that direction. Only the lowest and the highest modes are listed, and … stands for the rest.", "Wavevectors q are in the reciprocal axes of the conventional cell.", "The remaining notes are on the crystal's structure and ground state.", "The gap in r²SCAN is typically 20 to 30% too narrow, by our tests."], "structure": {"cell": {"a": 8.101, "b": 10.204, "c": 9.522}, "sites": [["Sr", "4c", 0.1668, 0.25, 0.0823], ["Sr", "8d", 0.0408, 0.5482, 0.3106], ["Si", "4c", 0.2705, 0.25, 0.5473], ["P", "4c", 0.0496, 0.25, 0.4073], ["P", "4c", 0.2065, 0.25, 0.7695], ["P", "8d", 0.1247, 0.5461, 0.9676]], "relaxed_in": "r²SCAN", "starting_structure": "a calculated one from the Alexandria database"}, "values": {"has_imaginary_modes": false, "highest_frequency_cm-1": 520, "optical_frequencies_at_gamma_cm-1": [62, 63, 68, 68, 68, 74, 78, 78, 80, 86, 90, 93, 98, 99, 100, 100, 102, 103, 105, 106, 110, 111, 112, 114, 114, 117, 120, 121, 126, 126, 126, 130, 131, 131, 140, 143, 146, 152, 156, 160, 169, 169, 172, 175, 182, 183, 183, 184, 189, 191, 193, 195, 196, 198, 199, 203, 203, 204, 206, 210, 215, 216, 223, 230, 231, 263, 263, 274, 275, 276, 283, 283, 293, 297, 299, 323, 323, 327, 331, 338, 338, 340, 340, 385, 386, 416, 420, 425, 428, 494, 496, 502, 516], "highest_longitudinal_frequency_at_gamma_cm-1": 520, "frequencies_at_zone_boundary_cm-1": {"q = (0, 0, 1/2)": [40, 40, 47, 47, 67, 67, 71, 71, 73, 73, 86, 86, 90, 90, 93, 93, 96, 96, 100, 100, 103, 103, 110, 110, 114, 114, 116, 116, 117, 117, 122, 122, 130, 130, 131, 131, 138, 138, 147, 147, 155, 155, 166, 166, 171, 171, 178, 178, 180, 180, 186, 186, 192, 192, 199, 199, 199, 199, 200, 200, 207, 207, 213, 213, 219, 219, 231, 231, 267, 267, 269, 269, 281, 281, 290, 290, 299, 299, 323, 323, 329, 329, 338, 338, 340, 340, 385, 385, 419, 419, 423, 423, 499, 499, 520, 520], "q = (0, 1/2, 0)": [43, 43, 48, 48, 71, 71, 74, 74, 80, 80, 83, 83, 87, 87, 88, 88, 91, 91, 96, 96, 102, 102, 102, 102, 109, 109, 114, 114, 118, 118, 123, 123, 127, 127, 135, 135, 140, 140, 145, 145, 154, 154, 162, 162, 176, 176, 176, 176, 181, 181, 184, 184, 194, 194, 195, 195, 200, 200, 204, 204, 211, 211, 212, 212, 223, 223, 225, 225, 266, 266, 270, 270, 286, 286, 289, 289, 306, 306, 311, 311, 337, 337, 338, 338, 364, 364, 376, 376, 422, 422, 423, 423, 498, 498, 502, 502], "q = (1/2, 0, 0)": [48, 48, 61, 61, 69, 69, 77, 77, 79, 79, 88, 88, 88, 88, 90, 90, 92, 92, 95, 95, 101, 101, 105, 105, 112, 112, 115, 115, 116, 116, 125, 125, 130, 130, 134, 134, 138, 138, 144, 144, 157, 157, 161, 161, 169, 169, 176, 176, 180, 180, 189, 189, 193, 193, 196, 196, 201, 201, 205, 205, 206, 206, 214, 214, 220, 220, 229, 229, 269, 269, 275, 275, 275, 275, 285, 285, 301, 301, 323, 323, 329, 329, 338, 338, 338, 338, 387, 387, 418, 418, 436, 436, 498, 498, 503, 503], "q = (0, 1/2, 1/2)": [51, 51, 59, 59, 67, 67, 70, 70, 80, 80, 81, 81, 87, 87, 92, 92, 96, 96, 100, 100, 106, 106, 106, 106, 111, 111, 112, 112, 117, 117, 121, 121, 134, 134, 135, 135, 137, 137, 145, 145, 151, 151, 157, 157, 174, 174, 175, 175, 181, 181, 187, 187, 192, 192, 196, 196, 200, 200, 202, 202, 207, 207, 219, 219, 224, 224, 225, 225, 263, 263, 274, 274, 284, 284, 288, 288, 305, 305, 313, 313, 338, 338, 338, 338, 365, 365, 371, 371, 419, 419, 422, 422, 499, 499, 509, 509], "q = (1/2, 1/2, 0)": [58, 58, 58, 58, 67, 67, 67, 67, 80, 80, 80, 80, 90, 90, 90, 90, 99, 99, 99, 99, 108, 108, 108, 108, 116, 116, 116, 116, 119, 119, 119, 119, 128, 128, 128, 128, 137, 137, 137, 137, 158, 158, 158, 158, 178, 178, 178, 178, 185, 185, 185, 185, 194, 194, 194, 194, 202, 202, 202, 202, 206, 206, 206, 206, 225, 225, 225, 225, 270, 270, 270, 270, 284, 284, 284, 284, 307, 307, 307, 307, 337, 337, 337, 337, 366, 366, 366, 366, 426, 426, 426, 426, 499, 499, 499, 499], "q = (1/2, 0, 1/2)": [60, 60, 62, 62, 67, 67, 71, 71, 85, 85, 85, 85, 87, 87, 91, 91, 96, 96, 99, 99, 102, 102, 106, 106, 115, 115, 118, 118, 121, 121, 121, 121, 130, 130, 132, 132, 140, 140, 143, 143, 153, 153, 158, 158, 168, 168, 176, 176, 180, 180, 189, 189, 192, 192, 199, 199, 201, 201, 202, 202, 208, 208, 214, 214, 218, 218, 231, 231, 269, 269, 274, 274, 275, 275, 286, 286, 301, 301, 323, 323, 329, 329, 338, 338, 339, 339, 387, 387, 418, 418, 429, 429, 496, 496, 511, 511], "q = (1/2, 1/2, 1/2)": [65, 65, 65, 65, 70, 70, 70, 70, 80, 80, 80, 80, 84, 84, 84, 84, 100, 100, 100, 100, 109, 109, 109, 109, 116, 116, 116, 116, 123, 123, 123, 123, 129, 129, 129, 129, 139, 139, 139, 139, 153, 153, 153, 153, 177, 177, 177, 177, 186, 186, 186, 186, 194, 194, 194, 194, 199, 199, 199, 199, 207, 207, 207, 207, 225, 225, 225, 225, 272, 272, 272, 272, 283, 283, 283, 283, 307, 307, 307, 307, 337, 337, 337, 337, 365, 365, 365, 365, 424, 424, 424, 424, 501, 501, 501, 501]}, "dispersion_cm-1": {"(ζ, 0, 0)": {"ζ = 0": [0, 0, 0, 62, 63, 68, 69, 70, 74, 78, 78, 80, 86, 91, 93, 98, 99, "…", 440, 494, 496, 502, 516], "ζ = 1/4*": [25, 34, 50, 63, 69, 71, 72, 73, 76, 77, 78, 78, 87, 92, 92, 93, "…", 439, 495, 496, 502, 511], "ζ = 1/2": [48, 48, 61, 61, 69, 69, 77, 77, 79, 79, 88, 88, 88, 88, 90, 90, 92, 92, 95, 95, 101, 101, 105, 105, 112, 112, 115, 115, 116, 116, "…", 387, 387, 418, 418, 436, 436, 498, 498, 503, 503]}, "(0, ζ, 0)": {"ζ = 0": [0, 0, 0, 62, 63, 68, 69, 70, 74, 78, 78, 80, 86, 90, 93, 98, 99, "…", 428, 494, 496, 502, 516], "ζ = 1/4*": [23, 27, 44, 59, 60, 66, 69, 72, 77, 79, 80, 82, 85, 89, 91, "…", 426, 496, 496, 501, 511], "ζ = 1/2": [43, 43, 49, 49, 71, 71, 74, 74, 80, 80, 83, 83, 87, 87, 88, 88, 91, 91, 96, 96, 102, 102, 102, 102, 109, 109, 114, 114, 118, 118, "…", 376, 376, 422, 422, 423, 423, 499, 499, 502, 502]}, "(0, 0, ζ)": {"ζ = 0": [0, 0, 0, 63, 63, 68, 69, 69, 74, 78, 78, 80, 86, 90, 93, 98, 99, 100, 100, "…", 428, 496, 502, 516, 520], "ζ = 1/4*": [21, 24, 42, 53, 65, 66, 69, 69, 71, 78, 82, 85, 86, 94, 94, "…", 426, 497, 502, 517, 520], "ζ = 1/2": [40, 40, 47, 47, 67, 67, 71, 71, 73, 73, 86, 86, 90, 90, 93, 93, 96, 96, 100, 100, 103, 103, 110, 110, 114, 114, 116, 116, 117, 117, "…", 385, 385, 419, 419, 423, 423, 499, 499, 520, 520]}}, "density_of_states": {"bin_width_cm-1": 40, "percent_of_modes": [1, 10, 20, 14, 15, 11, 5, 7, 6, 3, 4, 0, 4]}, "mean_frequency_cm-1": 202, "mean_frequency_by_element_cm-1": {"Sr": 112, "Si": 314, "P": 240}, "debye_temperature_of_the_mean_frequency_K": 387, "widest_gap_cm-1": 54, "branch_groups": [{"branches": 68, "range_cm-1": [0, 231], "kinetic_energy_percent": {"Sr": 52, "P": 41}}, {"branches": 20, "range_cm-1": [263, 387], "kinetic_energy_percent": {"P": 81, "Si": 14}}, {"branches": 4, "range_cm-1": [416, 440], "kinetic_energy_percent": {"P": 55, "Si": 45}}, {"branches": 4, "range_cm-1": [494, 520], "kinetic_energy_percent": {"Si": 58, "P": 42}}], "zero_point_energy_meV_per_atom": 37.5, "vibrational_free_energy_meV_per_atom": {"50 K": 37, "100 K": 34, "200 K": 16, "298 K": -11, "600 K": -137, "1000 K": -362}, "vibrational_entropy_J_per_K_mol_atoms": {"50 K": 3.1, "100 K": 10.2, "200 K": 22.3, "298 K": 31.0, "600 K": 47.5, "1000 K": 60.1}, "isochoric_heat_capacity_J_per_K_mol_atoms": {"50 K": 6.5, "100 K": 14.1, "200 K": 20.5, "298 K": 22.6, "600 K": 24.3, "1000 K": 24.7}, "isochoric_specific_heat_at_298_K_J_per_g_K": 0.437, "mean_on_site_force_constant_N_per_m": {"Sr": 76, "Si": 194, "P": 124}, "rms_displacement_along_one_axis_at_298_K_Å": {"Sr": 0.102, "Si": 0.088, "P": 0.096}, "rms_displacement_along_one_axis_at_0_K_Å": {"Sr": 0.045, "Si": 0.05, "P": 0.053}, "rms_displacement_by_axis_at_298_K_Å": {"Sr": {"a": 0.102, "b": 0.094, "c": 0.109}, "Si": {"a": 0.086, "b": 0.09, "c": 0.087}, "P": {"a": 0.096, "b": 0.093, "c": 0.1}}}, "ground_state": {"method": "r²SCAN", "program": "dft", "energy_above_hull_meV_per_atom": 60, "magnetic_order": "none"}, "notes_on_the_results": {"notes": ["The zone's boundary is listed only where a wave doubles the cell. The softest mode there has 66% of its kinetic energy on Sr and 28% on P, and moves the atoms mostly along a."]}, "run_times": {"this_property": ["r²SCAN single point, 119 runs: from 21 s (32 atoms, 32 k-points) to 1.7 min (64 atoms, 16 k-points) on 16 vCPUs, summing to 1.9 h.", "r²SCAN DFPT permittivity and Born charges with their ground state (32 atoms, 24 k-points, 72-point k-mesh for the density and further k-points of its own for the field's response): 4.5 min on 16 vCPUs (Intel Xeon).", "phonopy, phonon spectrum and thermal properties from given force constants (32 atoms): 6 s on 4 vCPUs (AMD EPYC).", "phonopy, phonon density of states from given force constants (32 atoms): 3 s on 4 vCPUs (AMD EPYC).", "phonopy, phonon dispersion from given force constants (32 atoms): 3 s on 4 vCPUs (AMD EPYC).", "Together these used 31 vCPU-hours."]}}